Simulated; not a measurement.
{"formula": "CsBr", "space_group": "Pm-3m", "property": "the elastic constants, and the bulk, shear and Young's moduli, in a hybrid", "method": {"name": "small strains in a hybrid, starting from the crystal as relaxed in r²SCANh", "program": "dft", "run_in": "r²SCANh", "as_run": ["The DFT code strained the relaxed crystal in r²SCANh. Its stresses are corrected for a coarse k-mesh by runs of r²SCAN."], "in_general": "The crystal is strained slightly along each independent direction, in the hybrid that relaxed it and its own magnetic order. Each cell's atoms are relaxed on a coarse k-mesh, and r²SCAN's change of stress on a fine one corrects for that, except in a magnetic or correlated insulator, or where a strain nearly closes r²SCAN's gap. The moduli are Hill's means at 0 K. The DFT code relaxes the crystal and each strained cell's atoms, and gives the stresses. Our own scripts combine them and fit the constants."}, "notes": ["The DFT code strained the relaxed crystal in r²SCANh. Its stresses are corrected for a coarse k-mesh by runs of r²SCAN."], "structure": {"cell": {"a": 4.319}, "sites": [["Cs", "1a", 0, 0, 0], ["Br", "1b", 0.5, 0.5, 0.5]], "relaxed_in": "r²SCANh", "starting_structure": "a measured one from the Crystallography Open Database"}, "values": {"bulk_modulus_in_GPa": 16, "shear_modulus_in_GPa": 9, "Young's_modulus_in_GPa": 23}, "notes_on_the_results": {"notes": ["Elastic constants in GPa (atoms relaxed under strains of about 1%): C₁₁ = 30.8, C₁₂ = 7.9, C₄₄ = 8.2.", "A polycrystal, by Hill's mean: bulk modulus 15.6 GPa, shear modulus 9.3 GPa, Young's modulus 23.3 GPa, Poisson's ratio 0.25.", "Held at the hybrid's lattice and not its own, and with its atoms relaxed, r²SCAN gives a bulk modulus of 15.7 GPa and a shear modulus of 9.4 GPa."]}, "run_times": {"this_calculation": ["r²SCAN relaxation in a fixed cell for the elastic constants, 3 runs (2 atoms, 256 k-points, 1 step): 2 to 3 s each on 4 vCPUs (AMD EPYC), summing to 8 s.", "r²SCANh relaxation in a fixed cell for the elastic constants, 2 runs (2 atoms, 54 k-points, 1 step): 7 to 8 s each on 16 vCPUs (AMD EPYC).", "r²SCAN single point for the elastic constants, 4 runs (2 atoms): from 1 s (54 k-points) to 2 s (256 k-points) on 4 vCPUs (AMD EPYC), summing to 6 s.", "Together these used 4.9 vCPU-minutes."]}}